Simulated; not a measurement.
{"formula": "Sc5Ni2Al4", "space_group": "Pbam", "property": "relaxed structure and formation energy", "method": {"name": "r²SCAN", "program": "dft", "known_error": "On alloys and other crystals with few anions or none in our tests, it missed measured formation enthalpies by 0.05 eV per atom and volumes by 1.5% on average. Its competing phases and elements may have used any of our builds. Put on one zero, their energies agreed within 0.13 meV per atom in nine of ten, but about one magnetic run in fifty ended in another state."}, "notes": ["A learned potential took the relaxation's first steps, and DFT finished it. No distortion of lower symmetry was looked for, except any that an order of spins or orbitals brings, so the crystal may be unstable against one.", "The hull is built from a list of measured and predicted phases of these elements, in the same method. Most of those were relaxed by a learned potential and then loosely by DFT, which in a few left the potential's cell as it was.", "In our tests the cohesive energies of 22 transition metals missed by 0.4 eV per atom on average, and a compound carries its elements' errors in proportion.", "The states at the Fermi level are averaged over about 0.1 eV.", "A label such as Sc1 counts that element's sites, in the structure's order.", "The formation energy is relative to hcp Sc (ferromagnetic in r²SCAN, unlike the real metal; the moments lower that metal by about 40 meV per Sc atom), ferromagnetic fcc Ni and fcc Al.", "Our list of phases has no other structure of this formula, so none was compared."], "structure": {"cell": {"a": 7.29, "b": 16.55, "c": 3.241}, "sites": [["Sc", "2a", 0, 0, 0], ["Sc", "4g", 0.1209, 0.4182, 0], ["Sc", "4g", 0.2445, 0.2212, 0], ["Ni", "4h", 0.0276, 0.3057, 0.5], ["Al", "4h", 0.0718, 0.8481, 0.5], ["Al", "4h", 0.208, 0.5724, 0.5]], "relaxed_in": "r²SCAN", "before_relaxation": {"source": "a guess, made by putting other elements into a known structure and scaling its cell", "space_group": "Pbam", "cell": {"a": 7.307, "b": 16.459, "c": 3.273}, "sites": [["Sc", "2a", 0, 0, 0], ["Sc", "4g", 0.118, 0.4103, 0], ["Sc", "4g", 0.2489, 0.2197, 0], ["Ni", "4h", 0.0349, 0.3043, 0.5], ["Al", "4h", 0.0781, 0.8485, 0.5], ["Al", "4h", 0.2011, 0.5644, 0.5]]}}, "values": {"formation_energy_eV_per_atom": -0.57, "energy_above_hull_meV_per_atom": 0, "cohesive_energy_eV_per_atom": 4.55, "band_gap_eV": 0.0, "states_at_fermi_level_per_eV_per_atom": 0.6, "unenhanced_sommerfeld_coefficient_mJ_per_K2_per_mol_of_atoms": 1.4, "density_g_per_cm3": 3.82, "volume_Å3_per_atom": 17.77, "magnetic_order": "none", "dimensions_of_bonding": 3, "is_polar": false, "nearest_neighbours_Å": {"Sc–Ni": 2.56, "Ni–Al": 2.65, "Sc–Al": 2.9}, "neighbours": {"Sc1": "8 Al (4 at 2.93 and 4 at 3.04 Å) and 4 Sc (2 at 3.08 and 2 at 3.24 Å) [cuboctahedron]", "Sc2": "2 Ni at 2.56 Å (79° apart), 6 Al (2 at 2.90, 2 at 3.00 and 2 at 3.09 Å) and 5 Sc at 3.08 to 3.38 Å", "Sc3": "4 Ni at 2.66 Å, 6 Al (4 at 2.97 and 2 at 3.04 Å) and 3 Sc (2 at 3.24 and 1 at 3.38 Å)", "Ni": "6 Sc (2 at 2.56 and 4 at 2.66 Å) and 3 Al (2 at 2.65 and 1 at 3.00 Å)", "Al1": "2 Ni at 2.65 and 3.00 Å, 3 Al (1 at 2.96 and 2 at 3.24 Å) and 8 Sc (2 at 2.97, 2 at 3.00 and 4 at 3.04 Å)", "Al2": "1 Ni at 2.65 Å, 8 Sc at 2.90 to 3.09 Å and 3 Al (1 at 2.96 and 2 at 3.24 Å) [anticuboctahedron]"}, "shortest_distances_of_other_pairs_Å": {"Ni–Ni": 3.24}, "lowest_mixture_of_other_formulas": [{"formula": "Sc11Ni4Al9", "space_group": "Cmmm", "share_of_atoms": 0.935, "formation_energy_eV_per_atom": -0.569, "structure_is_from": "Alexandria"}, {"formula": "Sc2Ni2Al", "space_group": "Immm", "share_of_atoms": 0.065, "formation_energy_eV_per_atom": -0.59, "structure_is_by_analogy": true}], "energy_above_that_mixture_meV_per_atom": 0}, "notes_on_the_results": {"notes": ["No lower state came from starting with parallel or opposed spins."]}, "run_times": {"relaxation_and_ground_state": ["The learned potential PET-OMat, first guess at the structure, which DFT may not use (22 atoms): 10 s on 4 vCPUs (AMD EPYC).", "r²SCAN single point, 2 runs (22 atoms): 14 s (96 k-points, light settings) and 81 s (24 k-points, spin-polarised) on 4 vCPUs.", "r²SCAN single point, 8 runs: from 20 s (22 atoms, 96 k-points, spin-polarised, light settings) to 71 s (44 atoms, 48 k-points, spin-polarised, light settings) on 16 vCPUs, summing to 5.4 min.", "r²SCAN relaxation (22 atoms, 108 k-points, 5 steps): 39 s on 16 vCPUs (Intel Xeon).", "r²SCAN single point with band energies (22 atoms, 120 k-points, bands at 142 k-points): 21 s on 16 vCPUs (AMD EPYC).", "Together these used 1.8 vCPU-hours."]}}